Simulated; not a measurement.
{"formula": "TmCu2In", "space_group": "Fm-3m", "property": "orbital make-up of the electronic states", "method": {"name": "r²SCAN, with Löwdin's projections of the states", "program": "our DFT code", "known_error": "In our tests on 61 crystals, our DFT code and VASP agreed within 0.05 eV on a centre and 1 point on a share nine times in ten, but another choice of orbitals often changes a share by 10 to 60% of itself, and typically moves a centre by 0.1 eV, or by 0.3 for an early metal's d and 0.7 for a metal's p."}, "notes": ["Our DFT code projects the states on free atoms' orbitals, made orthogonal by Löwdin's method, and our own script averages over energy, so counts and shares are approximate.", "A shell's centre is the mean energy of the middle 80% of its filled states, over all its element's atoms, and its marks are the means around their 10% and 90% points. Its count includes its share of the bonds, so a formally empty shell has one too.", "Energies are from the Fermi level, and states are counted down to −12 eV, or −17 for Tm 5d, In 5s and In 5p. A shell may have gaps between its marks, so its centre is a mean and needn't be a level. Weight in a distant band can pull a mark far out, and the centre too.", "Densities of states are of both spins, and are converged to about 5%, except beside narrow peaks and in dips. Those at the Fermi level are averaged over about 0.1 eV, so beside a steep edge they take in its tail.", "The rest of the states lies in shells that aren't named, such as most elements' outer s, or in no orbital, as between the atoms. Most metals' empty p shells aren't projected on, so their neighbours' counts and shares take in part of that weight.", "The d shell of Tm is wide enough to take in part of the neighbours' states, so its weight in the filled states and at the Fermi level can be too high.", "These states are calculated without spin–orbit coupling, which would split In 5p.", "The remaining notes are on the crystal's structure and ground state.", "Tm is calculated as trivalent, with its 4f electrons held in the core, so their moment and levels are left out. Its PAW file is pslibrary's, regenerated with an added f projector that was set by agreement with VASP."], "structure": {"cell": {"a": 6.514}, "sites": [["Tm", "4a", 0, 0, 0], ["Cu", "8c", 0.25, 0.25, 0.25], ["In", "4b", 0.5, 0.5, 0.5]], "relaxed_in": "r²SCAN", "starting_structure": "a measured one from the Crystallography Open Database"}, "values": {"filled_shells": {"Tm 5d": {"electrons_per_atom": 2.5, "centre_eV": -2.47, "lower_mark_eV": -5.8, "upper_mark_eV": -0.3}, "Cu 3d": {"electrons_per_atom": 9.7, "centre_eV": -3.17, "lower_mark_eV": -3.8, "upper_mark_eV": -2.4}, "In 5s": {"electrons_per_atom": 1.1, "centre_eV": -6.29, "lower_mark_eV": -8.1, "upper_mark_eV": -2.2}, "In 5p": {"electrons_per_atom": 2.7, "centre_eV": -2.75, "lower_mark_eV": -5.4, "upper_mark_eV": -0.5}}, "states_at_the_fermi_level_per_eV_per_atom": 0.32, "mean_states_per_eV_per_atom_in_ranges_from_the_fermi_level": {"−1.5 to 0 eV": 0.48, "−0.3 to 0 eV": 0.36, "0 to 0.3 eV": 0.27, "0 to 1.5 eV": 0.25}, "shares_at_the_fermi_level_percent": {"Tm 5d": 50, "In 5p": 23, "Cu 3d": 13, "In 5s": 1, "the rest": 12}, "states_at_the_fermi_level_per_eV_per_atom_of_its_element": {"Tm 5d": 0.66, "Cu 3d": 0.083, "In 5s": 0.016, "In 5p": 0.3}}, "ground_state": {"method": "r²SCAN", "program": "our DFT code", "energy_above_hull_meV_per_atom": 33, "magnetic_order_without_4f_moments": "none"}, "notes_on_the_results": {"notes": ["Within 1.5 eV of the Fermi level the density of states, per eV and atom and averaged over about 0.1 eV, is highest (0.56) at −0.50 eV. Within 1.5 eV of the Fermi level it is lowest (0.19) at +0.60 eV."]}, "run_times": {"this_property": ["Our DFT code, r²SCAN single point with density of states (4 atoms, 10×10×10 k-mesh, 18×18×18 k-mesh for the density of states): 17 s on 4 vCPUs (AMD EPYC)."]}}